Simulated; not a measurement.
{"formula": "Ca8PdSn2", "space_group": "C2/m", "property": "optical response and colour of a metal", "method": {"name": "r²SCAN", "program": "dft", "known_error": "In our tests on 21 metals, its reflectance near 633 nm missed the measured one by 4 percentage points in the median, but by 19 to 28 in copper, TiN and AuAl₂, and in an earlier test by 38 in VN."}, "notes": ["The spectrum is that of independent particles, without local fields or spin–orbit coupling. The free electrons' damping isn't calculated, but taken as 0.1 eV. The transitions between bands are smeared by 0.1 eV, and their lifetimes, which would smooth peaks and dips, are left out.", "A reflectance is a flat surface's at normal incidence, and the colour is that of its mirror reflection in daylight. They and ε are means over polarisations. The film is free-standing and has that mean ε, and the sunlight is AM1.5G. The sphere is far smaller than the wavelength, and a value for a range is a mean over photon energy.", "The lowest plasmon is taken as the first energy at which ε₁ rises through zero with an ε₂ under 2, or under 5 if that zero is sharp. The strongest peak of energy loss can lie far higher. Over 8 eV ε₁ often grazes zero, so the plasmon can be many eV wide, and another zero could have counted. Its energy hasn't been tested against measurement."], "structure": {"cell": {"a": 18.882, "b": 5.333, "c": 7.243, "beta": 109.12}, "sites": [["Ca", "4i", 0.0959, 0, 0.4204], ["Ca", "4i", 0.1496, 0, 0.942], ["Ca", "4i", 0.2953, 0, 0.7175], ["Ca", "4i", 0.4781, 0, 0.208], ["Pd", "2a", 0, 0, 0], ["Sn", "4i", 0.3158, 0, 0.2953]], "relaxed_in": "r²SCAN", "starting_structure": "a calculated one from the Alexandria database"}, "values": {"unscreened_plasma_energy_of_free_electrons_eV": 1.89, "least_unscreened_plasma_energy_over_polarisations_eV": 1.41, "polarisation_of_plasmon_and_onset": "in the direction in which the crystal conducts best", "lowest_plasmon_eV": 10.67, "interband_onset_eV": null, "reflectance_percent": {"450 nm": 46, "550 nm": 48, "633 nm": 50, "650 nm": 50}, "permittivity_at_633_nm": {"ε1": -0.82, "ε2": 15}, "interband_ε2": {"0.5 eV": 36, "0.75 eV": 32, "1 eV": 25, "1.25 eV": 22, "1.5 eV": 14, "2 eV": 14, "3 eV": 7.8, "5 eV": 4.3}, "plasmonic_quality_−ε1/ε2_at_633_nm": 0.06, "colour_CIELAB": {"L*": 75, "a*": 1, "b*": 2, "C*": 2}, "sunlight_absorbed_by_an_opaque_piece_percent": 49, "daylight_through_a_10_nm_film_percent": 34, "width_of_hyperbolic_range_eV": 0.0, "absorption_of_a_small_sphere_in_water_um2_per_um3": {"400 to 700 nm": 24, "700 to 1350 nm": 7.2}, "mean_interband_ε2_from_800_to_2500_nm": 26}, "ground_state": {"method": "r²SCAN", "program": "dft", "energy_above_hull_meV_per_atom": 57, "magnetic_order": "none"}, "notes_on_the_results": {"notes": ["The free electrons' plasma energy is 1.89 eV (2.2 along c, 2.0 along b and 1.4 perpendicular to the bc plane). The plasmon is given for light polarised in the direction in which the crystal conducts best. That polarisation's ε₁ first rises through zero at 0.47 eV, but with an ε₂ of 30 that is too damped to count as a plasmon. The lowest zero that is sharp, or has little loss, is the plasmon at 10.67 eV.", "Up to 8 eV, the mean ε₂ of the transitions between bands has a local peak of 40 at 0.6 eV. For light polarised in the direction in which the crystal conducts best, the ε₂ of the transitions between bands is already over 1 at 0.3 eV, the lowest energy that is looked at, so no onset is given. A clear window, in which it stays under 1 just above the plasmon, is looked for only where the plasmon lies under 5 eV.", "At 633 nm, by axis, ε is −3.4 + 14i nearly perpendicular to the bc plane, −0.91 + 16i at 3° from c and 1.8 + 15i along b. Depending on the polarisation, the reflectance runs from 46 to 53%, a contrast of 7 points.", "The absorption of a small sphere of it in water has no strong, clear peak between 0.5 and 5 eV, but rises to 83 μm² per μm³ by 5 eV. The sphere's plasmon needs ε₁ near −3.5 and a small ε₂.", "From 1.08 eV to 2.14 eV, ε₁ is negative for one polarisation and positive for another, and that is the widest of several such stretches. But to count as hyperbolic it has to be larger in size than ε₂ in both, and no such range is 0.05 eV wide. Within that stretch it comes nearest at 1.49 eV, where ε is −5.6 + 16i perpendicular to the bc plane and 3.9 + 12i along b."]}, "run_times": {"this_property": ["r²SCAN single point with independent-particle optics (11 atoms, 200 k-points, 100-point k-mesh for the optics, 202 bands, k·p interpolation between the k-points): 60 s on 16 vCPUs (AMD EPYC)."]}}